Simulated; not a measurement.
{"formula": "BaGe4O9", "space_group": "P321", "property": "infrared spectrum", "method": {"name": "r²SCAN, from the harmonic vibrations at Γ and the Born charges", "program": "dft", "known_error": "In our tests of r²SCAN on 200 measured infrared and Raman lines of 41 crystals, half of the frequencies were within 1.6% and nine in ten within 7%, soft ones worst, but no intensity was compared with a measurement."}, "notes": ["By symmetry, the optical modes are 19A1, seen in Raman spectra alone; 22A2, seen in infrared spectra alone; and 41E, seen in both Raman and infrared spectra.", "The lines are at their harmonic, transverse frequencies. Stability away from Γ wasn't calculated. Only some are described one by one, mostly the strongest. Intensities are areas, averaged over directions and for a mole of the formula as it's written. A relative one has the largest as 100. Brackets give the direction of the field that is absorbed. Only the main shares of the kinetic energy are given. A line with no motion named may still stretch bonds.", "The remaining notes are on the crystal's structure and ground state.", "The gap in r²SCAN is typically 20 to 30% too narrow, by our tests."], "caution": "Some of these results are doubtful; see the notes after them.", "structure": {"cell": {"a": 11.65, "c": 4.755}, "sites": [["Ba", "3e", 0.332, 0, 0], ["Ge", "1a", 0, 0, 0], ["Ge", "2d", "1/3", "2/3", 0.101], ["Ge", "3f", 0.821, 0, 0.5], ["Ge", "6g", 0.1498, 0.6625, 0.5916], ["O", "3f", 0.5179, 0, 0.5], ["O", "6g", 0.0636, 0.1518, 0.2352], ["O", "6g", 0.1115, 0.7868, 0.6916], ["O", "6g", 0.182, 0.5884, 0.8752], ["O", "6g", 0.2502, 0.5137, 0.3256]], "relaxed_in": "r²SCAN", "starting_structure": "a calculated one from the Materials Project"}, "values": {"infrared_active_lines": 63, "strongest_line_cm-1": 559, "its_intensity_km_per_mol": 1473, "total_intensity_km_per_mol": 8813, "highest_polar_longitudinal_frequency_cm-1": 901, "lines": [{"frequency_cm-1": 52, "symmetry": "E (⊥ c)", "relative_intensity": 0, "raman_active": true, "kinetic_energy": "Ba 98%"}, {"frequency_cm-1": 285, "symmetry": "A2 (∥ c)", "relative_intensity": 33, "raman_active": false, "kinetic_energy": "O 69%, Ge 31%"}, {"frequency_cm-1": 344, "symmetry": "E (⊥ c)", "relative_intensity": 19, "raman_active": true, "kinetic_energy": "O 68%, Ge 32%"}, {"frequency_cm-1": 559, "symmetry": "E (⊥ c)", "relative_intensity": 100, "raman_active": true, "kinetic_energy": "O 68%, Ge 32%", "motion": "stretches Ge–O"}, {"frequency_cm-1": 705, "symmetry": "E (⊥ c)", "relative_intensity": 35, "raman_active": true, "kinetic_energy": "O 87%", "motion": "stretches Ge–O"}, {"frequency_cm-1": 723, "symmetry": "A2 (∥ c)", "relative_intensity": 37, "raman_active": false, "kinetic_energy": "O 81%, Ge 19%", "motion": "stretches Ge–O"}, {"frequency_cm-1": 730, "symmetry": "E (⊥ c)", "relative_intensity": 93, "raman_active": true, "kinetic_energy": "O 89%", "motion": "stretches Ge–O"}, {"frequency_cm-1": 740, "symmetry": "A2 (∥ c)", "relative_intensity": 49, "raman_active": false, "kinetic_energy": "O 87%", "motion": "stretches Ge–O"}, {"frequency_cm-1": 800, "symmetry": "A2 (∥ c)", "relative_intensity": 25, "raman_active": false, "kinetic_energy": "O 90%", "motion": "stretches Ge–O"}, {"frequency_cm-1": 901, "symmetry": "A2 (∥ c)", "relative_intensity": 0, "raman_active": false, "kinetic_energy": "O 94%", "motion": "stretches Ge–O"}], "all_absorbing_lines_cm-1": [52, 54, 73, 77, 89, 94, 107, 118, 121, 133, 143, 153, 160, 171, 173, 181, 191, 198, 199, 209, 217, 220, 245, 250, 258, 285, 297, 306, 318, 337, 344, 349, 350, 352, 374, 378, 445, 476, 480, 497, 512, 526, 527, 532, 543, 545, 559, 560, 616, 705, 723, 730, 740, 769, 783, 800, 804, 808, 830, 844, 855, 891, 901], "their_relative_intensities": [0, 3, 0, 0, 0, 2, 6, 0, 1, 0, 1, 3, 1, 2, 1, 7, 0, 2, 7, 0, 9, 16, 6, 0, 16, 33, 0, 1, 1, 5, 19, 17, 7, 2, 0, 0, 2, 0, 1, 13, 5, 3, 3, 8, 4, 7, 100, 0, 10, 35, 37, 93, 49, 1, 3, 25, 5, 4, 5, 7, 2, 7, 0]}, "ground_state": {"method": "r²SCAN", "program": "dft", "energy_above_hull_meV_per_atom": 0, "magnetic_order": "none"}, "notes_on_the_results": {"notes": ["The second strongest line, at 730 cm⁻¹, is 93% as strong as the strongest, so a small error could make them change places.", "The Born charges, as means over directions and each element's atoms, are 2.80 for Ba, 3.57 for Ge and −1.90 for O."]}, "run_times": {"this_property": ["r²SCAN DFPT Γ-point phonons, permittivity and Born charges with their ground state (42 atoms, 20 k-points, 96-point k-mesh for the field's response in a reduced basis): 27 min on 16 vCPUs (AMD EPYC)."]}}